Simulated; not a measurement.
{"material": "amorphous Si₂N₂O", "defect": "interstitial K", "method": "These results are calculated by density functional theory, in the hybrid HSE06 unless a key names another functional. The film is modelled by 6 periodic cells, with no surface, which were chosen from 32 for a low energy, a wide gap and few dangling bonds. First the learned potential PET-MAD-S 1.6 quenched 1 from the melt at about 60 K/ps, with springs to keep hot anions from pairing; learned NEP potentials quenched 5 from the melt at about 4 K/ps and a chosen density, with springs against gas molecules, and the learned PET-MAD-S 1.6 annealed those. r²SCAN then aged each by keeping whichever of over 100 local disturbances lowered it, and r²SCAN+rVV10 relaxed it to zero stress. Plain r²SCAN then relaxed its atoms once more. Each site is a random hollow of a cell. The film only relaxes about the defect, and isn't melted or annealed with it, so an impurity that was there during growth may be bonded otherwise. The search can move the defect by a bond or more, and to another place at each charge. Our plane-wave PAW DFT code relaxed each charge at fixed volume and spin, first in r²SCAN (500 eV) from distorted starts and from the neighbouring charges' structures, and then in HSE06 (450 eV) from the best of those, at the k-point (¼, ¼, ¼), with Γ too for the band edges. Spin–orbit coupling and zero-point motion are left out. Charged cells have Kumagai and Oba's correction, and vertical levels that of Gake et al., both in our own code, with the film's dielectric constants from perturbation theory in r²SCAN, at Γ in one to three of its cells.", "known_error": "In our tests, mostly on vacancies, H and main-group guests in oxides and nitrides, a site's thermodynamic level in HSE06 moved by 0.05 eV in VASP at the same structures (root mean square), by 0.2 in a cell four times as large, and by 0.2 with 60% more starts, which moved a mean of six sites by 0.1. Most hardly moved, and a few by 1 eV or more. Those starts moved HSE06's vertical levels by 0.4 eV, and formation energies in both HSE06 and r²SCAN by 0.2, apart from two sites in Si₃N₄. Where we compared them, HSE06's gaps of such cells lay from about 1.5 eV under measured ones (SiO₂ and AlN) to about 1 over (Nb₂O₅), so whether a level near an edge is in a real film's gap isn't settled.", "check_against_measurements": "We found no measured level of an identified defect in an amorphous nitride. In HSE06, eleven vertical levels in amorphous oxides were 0.9 eV from measured absorption, photoemission and detrapping energies (root mean square), which misses our bar of 0.6, though an absorption also has the attraction that these leave out. The error in a change was 1.2 eV, against 2.1 for predicting none. HSE06's thermodynamic levels in two silicate glasses failed against redox potentials in melts: under 80% of pairs were in order, and changes were worse than predicting none. A melt compensates each charge and these cells don't, and the errors follow the defect's charge, by about 1 eV for each unit.", "definitions": "A level is the Fermi level at which two relaxed charges are equal in energy, whatever barrier lies between them. A vertical level keeps the atoms of its first charge, and has no attraction between electron and hole. Each method's edges are its own highest filled and lowest empty levels of the same cell with nothing added. They can be tail states, and they and the film's own traps can lie on the miscoordinated atoms that a fast quench leaves. U is the level at which a charge gains an electron less that at which it loses one. It is given only at sites where every carrier is on or beside the defect, and the spin on the K changes in both steps with no bond between anions made or broken, so its mean needn't be the difference of the mean levels. A carrier counts as spread if under about half of it lies in a sphere of 15 atoms' volume. So small a cell can't hold a shallow, hydrogen-like state. A state with no unpaired electron is spin-restricted. Each method has its own state of each charge, which is the lowest that it found, except that one with a spread carrier has to be 0.7 eV lower to count, and one with a carrier trapped elsewhere 0.5 eV. Charges that weren't tried can be lower, as the film itself can trap further carriers. A bond is any contact within 0.45 Å of the covalent radii's sum that no third atom bridges at over 80°. Formation energies have the Fermi level at the method's own valence edge, and exchange atoms with bcc K. They leave out what the glass itself gained, where undoing the defect shows a gain. If the K held all the change, its formal valence would be the charge. An atom's spin or share is that in its Voronoi cell.", "charges_tried": ["+1", "0"], "site": "6 of 6", "place_angstrom": [3.18, 4.22, 7.08], "the_host_cells_atoms_by_number_of_bonds_in_r2scan": {"N": {"3": 44}, "O": {"2": 20, "3": 2}, "Si": {"4": 42, "5": 2}}, "structure_before_relaxing_made_from_the_r2scan_host": {"lattice_angstrom": [[10.602, 0.083, -0.054], [0.084, 11.062, -0.032], [-0.054, -0.032, 10.816]], "positions_angstrom": {"N1": [1.18, 4.73, 6.43], "N2": [1.58, 5.72, 3.87], "N3": [7.95, 3.45, 2.6], "N4": [6.39, 2.63, 0.89], "N5": [0.71, 10.54, 4.69], "N6": [7.68, 6.04, 6.36], "N7": [5.09, 1.87, 3.32], "N8": [0.5, 0.35, 10.41], "N9": [1.75, 10.67, 7.6], "N10": [3.73, 3.99, 5.15], "N11": [10.57, 3.55, 3.62], "N12": [10.17, 7.51, 6.52], "N13": [0.47, 1.92, 6.33], "N14": [1.13, 6.64, 10.46], "N15": [5.77, 1.3, 9.47], "N16": [9.42, 2.08, 1.14], "N17": [5.32, 9.5, 9.59], "N18": [10.58, 5.58, 1.64], "N19": [3.13, 9.51, 5.32], "N20": [6.38, 7.42, 2.72], "N21": [7.07, 0.59, 7.64], "N22": [2.62, 10.17, 10.61], "N23": [6.09, 7.38, 8.45], "N24": [8.04, 8.15, 4.47], "N25": [5.72, 9.97, 3.44], "N26": [0.22, 8.9, 9.09], "N27": [7.38, 8.5, 0.16], "N28": [8.34, 10.9, 10.56], "N29": [8.08, 9.09, 7.98], "N30": [3.73, 8.57, 7.42], "N31": [8.54, 4.3, 10.58], "N32": [3.04, 10.73, 2.77], "N33": [9.77, 10.49, 6.89], "N34": [2.86, 6.34, 1.61], "N35": [1.71, 4.02, 0.22], "N36": [4.87, 0.29, 1.04], "N37": [4.46, 8.61, 1.33], "N38": [9.27, 6.07, 4.09], "N39": [8.59, 10.11, 2.65], "N40": [3.58, 7.42, 9.87], "N41": [3.68, 2.65, 10.72], "N42": [8.71, 1.93, 9.42], "N43": [9.44, 1.37, 3.97], "N44": [8.12, 6.32, 1.61], "O45": [0.46, 10.69, 2.09], "O46": [4.87, 2.58, 7.28], "O47": [5.35, 7.4, 5.78], "O48": [2.03, 2.79, 8.4], "O49": [5.41, 4.29, 3.02], "O50": [7.57, 10.56, 5.29], "O51": [3.0, 5.02, 9.05], "O52": [4.33, 0.14, 7.2], "O53": [5.16, 5.25, 7.16], "O54": [7.67, 3.92, 7.96], "O55": [6.46, 3.69, 5.6], "O56": [5.51, 6.3, 0.45], "O57": [1.63, 7.01, 8.02], "O58": [2.65, 6.65, 5.86], "O59": [9.03, 3.58, 5.77], "O60": [1.61, 8.43, 3.27], "O61": [1.81, 1.58, 1.53], "O62": [2.93, 3.52, 2.62], "O63": [3.9, 7.56, 3.81], "O64": [10.26, 3.92, 8.35], "O65": [10.0, 8.79, 0.72], "O66": [9.3, 6.73, 10.06], "Si67": [0.99, 6.46, 6.71], "Si68": [0.83, 3.27, 7.41], "Si69": [1.46, 5.56, 0.87], "Si70": [4.6, 0.22, 2.77], "Si71": [0.49, 0.11, 6.39], "Si72": [4.19, 3.35, 3.59], "Si73": [10.58, 5.25, 3.33], "Si74": [7.97, 6.9, 3.22], "Si75": [5.02, 3.87, 6.34], "Si76": [5.09, 8.48, 2.91], "Si77": [1.33, 10.3, 9.33], "Si78": [4.08, 7.1, 0.64], "Si79": [2.56, 2.9, 1.18], "Si80": [10.09, 2.6, 5.0], "Si81": [8.82, 3.58, 9.04], "Si82": [7.42, 0.81, 9.34], "Si83": [8.55, 9.61, 0.88], "Si84": [2.66, 3.58, 9.68], "Si85": [7.76, 4.31, 6.38], "Si86": [2.15, 9.88, 3.95], "Si87": [10.47, 7.86, 10.28], "Si88": [4.6, 8.18, 8.77], "Si89": [8.03, 3.11, 0.84], "Si90": [3.24, 10.12, 6.94], "Si91": [9.8, 8.94, 7.67], "Si92": [5.43, 1.14, 7.81], "Si93": [4.38, 9.95, 0.17], "Si94": [2.38, 5.04, 5.22], "Si95": [8.05, 10.49, 6.83], "Si96": [1.72, 11.09, 1.07], "Si97": [9.41, 2.57, 2.75], "Si98": [3.81, 7.97, 5.78], "Si99": [6.9, 8.67, 9.28], "Si100": [6.31, 2.99, 2.57], "Si101": [2.34, 6.48, 9.31], "Si102": [8.84, 7.02, 5.48], "Si103": [10.1, 10.91, 3.35], "Si104": [6.14, 6.57, 6.96], "Si105": [2.43, 7.05, 3.11], "Si106": [5.16, 1.74, 0.12], "Si107": [7.42, 9.69, 3.92], "Si108": [9.22, 5.72, 0.52], "Si109": [6.75, 7.16, 1.07], "Si110": [9.57, 1.02, 10.62], "K111": [3.18, 4.22, 7.08]}}, "gap_in_hse06_ev": 4.62, "gap_in_r2scan_ev": 3.67, "levels": [{"charges": "+1/0", "above_valence_edge_in_hse06_ev": 2.98, "below_conduction_edge_in_hse06_ev": 1.64, "above_valence_edge_in_r2scan_ev": 2.22, "notes_on_hse06": ["Here a carrier lies mainly on the film's atoms beyond the defect's first neighbours at charge 0, in a trap that the film has anyway or that the defect made."]}], "states_in_hse06": [{"charge": "+1", "unpaired_electrons": 0, "lowest_of_the_charges_tried_at_fermi_levels": "below 2.98 eV", "formation_energy_in_r2scan_ev": -3.58, "correction_included_in_hse06_ev": 0.5, "bonds_of_the_added_K": "O at 2.50, O at 2.63, O at 2.63, O at 2.78, N at 2.90, N at 2.98, N at 2.99, N at 3.06, O at 3.10 Å", "unpaired_electrons_tried_in_either_method": [0], "starts": {"HSE06": 1, "r²SCAN": 7}, "largest_force_ev_per_angstrom": 0.023, "relaxed_positions_of_atoms_that_moved_over_0.15_angstrom": {"K111": [5.72, 4.53, 9.59]}}, {"charge": "0", "unpaired_electrons": 1, "carriers": "some trapped elsewhere in the film", "lowest_of_the_charges_tried_at_fermi_levels": "above 2.98 eV", "formation_energy_in_r2scan_ev": -1.36, "bonds_of_the_added_K": "O at 2.50, O at 2.62, O at 2.63, O at 2.81, N at 2.92, N at 2.97, N at 3.01, O at 3.02, N at 3.03 Å", "atoms_with_most_spin": [{"atom": "Si67", "spin": 0.56, "from_the_added_atom_angstrom": 6.1, "bonds": "O at 1.60, N at 1.74, N at 1.86 Å"}, {"atom": "N12", "spin": 0.1, "from_the_added_atom_angstrom": 5.9, "bonds": "Si at 1.73, Si at 1.74, Si at 1.77 Å"}], "unpaired_electrons_tried_in_either_method": [1], "starts": {"HSE06": 2, "r²SCAN": 15}, "largest_force_ev_per_angstrom": 0.023, "relaxed_positions_of_atoms_that_moved_over_0.15_angstrom": {"N12": [9.92, 7.51, 6.73], "O47": [5.5, 7.56, 5.77], "O57": [1.63, 6.95, 7.87], "O58": [3.15, 6.48, 5.81], "Si67": [0.76, 6.48, 6.61], "K111": [5.71, 4.54, 9.57]}}]}